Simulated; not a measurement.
{"formula": "AgNbF6", "space_group": "P4_2/mcm", "property": "orbital make-up of the electronic states", "method": {"name": "r²SCAN, with Löwdin's projections of the states", "program": "our DFT code", "known_error": "In our tests on 61 crystals, our DFT code and VASP agreed within 0.05 eV on a centre and 1 point on a share nine times in ten, but another choice of orbitals often changes a share by 10 to 60% of itself, and typically moves a centre by 0.1 eV, or by 0.3 for an early metal's d and 0.7 for a metal's p."}, "notes": ["Our DFT code projects the states on free atoms' orbitals, made orthogonal by Löwdin's method, and our own script averages over energy, so counts and shares are approximate.", "A shell's centre is the mean energy of the middle 80% of its filled states, over all its element's atoms, and its marks are the means around their 10% and 90% points. Its count includes its share of the bonds, so a formally empty shell has one too.", "What a shell has below the lowest energy that is counted, as in the 2s bands of N, O and F, is left out, so its count can be short.", "Energies are from the valence-band top, and states are counted down to −12 eV. A shell may have gaps between its marks, so its centre is a mean and needn't be a level. Weight in a distant band can pull a mark far out, and the centre too.", "The shares of the highest filled and the lowest empty state are means over any states that are degenerate with them. Those within 0.3 eV can differ, since a flatter band nearby can outweigh that state.", "The rest of the states lies in shells that aren't named, such as most elements' outer s, or in no orbital, as between the atoms. Most metals' empty p shells aren't projected on, so their neighbours' counts and shares take in part of that weight.", "The remaining notes are on the crystal's structure and ground state.", "r²SCAN puts Cu's and Ag's filled d levels too high, so such a compound's gap is typically 1 to 2 eV too narrow, and can close."], "structure": {"cell": {"a": 4.998, "c": 9.356}, "sites": [["Ag", "2b", 0, 0, 0.25], ["Nb", "2c", 0.5, 0.5, 0], ["F", "4i", 0.23, 0.23, 0], ["F", "8o", 0.3076, 0.3076, 0.3573]], "relaxed_in": "r²SCAN", "starting_structure": "a calculated one from the Materials Project"}, "values": {"filled_shells": {"Ag 4d": {"electrons_per_atom": 9.9, "centre_eV": -0.41, "lower_mark_eV": -1.4, "upper_mark_eV": -0.1}, "Nb 4d": {"electrons_per_atom": 2.2, "centre_eV": -5.64, "lower_mark_eV": -6.5, "upper_mark_eV": -4.6}, "F 2p": {"electrons_per_atom": 5.5, "centre_eV": -4.12, "lower_mark_eV": -5.9, "upper_mark_eV": -3.0}}, "shares_within_0.3_eV_of_the_valence_band_top_percent": {"Ag 4d": 90, "F 2p": 8, "Nb 4d": 1, "the rest": 1}, "shares_within_0.3_eV_of_the_conduction_band_bottom_percent": {"Nb 4d": 70, "F 2p": 23, "the rest": 7}, "shares_of_the_highest_filled_state_percent": {"Ag 4d": 87, "F 2p": 12, "the rest": 1}, "shares_of_the_lowest_empty_state_percent": {"Nb 4d": 71, "F 2p": 22, "the rest": 7}}, "ground_state": {"method": "r²SCAN", "program": "our DFT code", "energy_above_hull_meV_per_atom": 0, "magnetic_order": "none"}, "run_times": {"this_property": ["Our DFT code, r²SCAN single point with density of states (16 atoms, 75 k-points, 726-point k-mesh for the density of states): 10 s on 16 vCPUs (AMD EPYC)."]}}